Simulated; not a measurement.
{"formula": "Sr3LaMg8", "space_group": "R3m", "property": "relaxed structure and formation energy", "method": {"name": "r²SCAN", "program": "dft", "known_error": "On alloys and other crystals with few anions or none in our tests, it missed measured formation enthalpies by 0.05 eV per atom and volumes by 1.5% on average. Its competing phases and elements may have used any of our builds. Put on one zero, their energies agreed within 0.13 meV per atom in nine of ten, but about one magnetic run in fifty ended in another state."}, "notes": ["A learned potential took the relaxation's first steps, and DFT finished it. No distortion of lower symmetry was looked for, except any that an order of spins or orbitals brings, so the crystal may be unstable against one.", "The hull is built from a list of measured and predicted phases of these elements, in the same method. Most of those were relaxed by a learned potential and then loosely by DFT, which in a few left the potential's cell as it was.", "The states at the Fermi level are averaged over about 0.1 eV.", "A label such as Sr1 counts that element's sites, in the structure's order.", "The formation energy is relative to fcc Sr (ferromagnetic in r²SCAN, unlike the real metal; the moments lower that metal by about 8 meV per Sr atom), double hcp La and hcp Mg.", "Our list of phases has no other structure of this formula, so none was compared."], "structure": {"cell": {"a": 6.375, "c": 31.268}, "sites": [["Sr", "3a", 0, 0, 0], ["Sr", "3a", 0, 0, 0.126], ["Sr", "3a", 0, 0, 0.5017], ["La", "3a", 0, 0, 0.6258], ["Mg", "3a", 0, 0, 0.3129], ["Mg", "3a", 0, 0, 0.8131], ["Mg", "9b", 0.167, 0.833, 0.8981], ["Mg", "9b", 0.1681, 0.8319, 0.3955]], "relaxed_in": "r²SCAN", "before_relaxation": {"source": "a calculated one from the Alexandria database", "space_group": "R3m", "cell": {"a": 6.381, "c": 31.185}, "sites": [["Sr", "3a", 0, 0, 0], ["Sr", "3a", 0, 0, 0.1262], ["Sr", "3a", 0, 0, 0.5021], ["La", "3a", 0, 0, 0.6261], ["Mg", "3a", 0, 0, 0.3131], ["Mg", "3a", 0, 0, 0.8135], ["Mg", "9b", 0.167, 0.833, 0.8984], ["Mg", "9b", 0.168, 0.832, 0.3957]]}}, "values": {"formation_energy_eV_per_atom": -0.11, "energy_above_hull_meV_per_atom": 11, "cohesive_energy_eV_per_atom": 2.03, "band_gap_eV": 0.0, "states_at_fermi_level_per_eV_per_atom": 0.77, "unenhanced_sommerfeld_coefficient_mJ_per_K2_per_mol_of_atoms": 1.81, "density_g_per_cm3": 2.7, "volume_Å3_per_atom": 30.57, "magnetic_order": "none", "dimensions_of_bonding": 3, "is_polar": true, "nearest_neighbours_Å": {"Mg–Mg": 3.14, "Sr–Mg": 3.68, "La–Mg": 3.7}, "neighbours": {"Sr1": "12 Mg (3 at 3.68, 6 at 3.73 and 3 at 3.74 Å), 3 La at 3.90 Å and 1 Sr at 3.94 Å", "Sr2": "12 Mg (3 at 3.74, 6 at 3.76 and 3 at 3.77 Å) and 4 Sr (3 at 3.91 and 1 at 3.94 Å)", "Sr3": "12 Mg (3 at 3.74, 6 at 3.75 and 3 at 3.80 Å), 1 La at 3.88 Å and 3 Sr at 3.91 Å", "La": "12 Mg (3 at 3.70, 6 at 3.72 and 3 at 3.74 Å) and 4 Sr (1 at 3.88 and 3 at 3.90 Å)", "Mg1": "6 Mg (3 at 3.14 and 3 at 3.18 Å), 3 Sr at 3.74 Å and 3 La at 3.74 Å [icosahedron]", "Mg2": "6 Mg (3 at 3.21 and 3 at 3.23 Å) and 6 Sr at 3.74 Å [icosahedron]", "Mg3": "6 Mg at 3.14 to 3.23 Å, 4 Sr (1 at 3.68, 2 at 3.75 and 1 at 3.77 Å) and 2 La at 3.72 Å [icosahedron]", "Mg4": "6 Mg (2 at 3.16, 1 at 3.18 and 3 at 3.21 Å), 1 La at 3.70 Å and 5 Sr (2 at 3.73, 2 at 3.76 and 1 at 3.80 Å) [icosahedron]"}, "lowest_mixture_of_other_formulas": [{"formula": "SrMg2", "space_group": "P6_3/mmc", "share_of_atoms": 0.75, "formation_energy_eV_per_atom": -0.111, "structure_is_from": "the Materials Project"}, {"formula": "LaMg2", "space_group": "Fd-3m", "share_of_atoms": 0.25, "formation_energy_eV_per_atom": -0.15, "structure_is_from": "the Materials Project"}], "energy_above_that_mixture_meV_per_atom": 11}, "notes_on_the_results": {"notes": ["The relaxed crystal is itself among the listed phases, one from Alexandria.", "No moments survive from a start with parallel spins."]}, "run_times": {"relaxation_and_ground_state": ["The learned potential PET-MAD, first guess at the structure, which DFT may not use (12 atoms): 8 s on 4 vCPUs (Intel Xeon).", "r²SCAN single point, 4 runs (12 atoms): from 12 s (108 k-points, light settings) to 32 s (256 k-points) on 4 vCPUs (AMD EPYC), summing to 90 s.", "r²SCAN relaxation (12 atoms, 108 k-points, 4 steps): 12 s on 16 vCPUs (AMD EPYC).", "r²SCAN single point with band energies (12 atoms, 108 k-points, bands at 88 k-points): 11 s on 16 vCPUs (AMD EPYC).", "Together these used 13 vCPU-minutes."]}}